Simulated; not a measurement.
{"formula": "Pb2YSbO6", "space_group": "C2/c", "property": "orbital make-up of the electronic states", "method": {"name": "r²SCAN, with Löwdin's projections of the states", "program": "our DFT code", "known_error": "In our tests on 61 crystals, our DFT code and VASP agreed within 0.05 eV on a centre and 1 point on a share nine times in ten, but another choice of orbitals often changes a share by 10 to 60% of itself, and typically moves a centre by 0.1 eV, or by 0.3 for an early metal's d and 0.7 for a metal's p."}, "notes": ["Our DFT code projects the states on free atoms' orbitals, made orthogonal by Löwdin's method, and our own script averages over energy, so counts and shares are approximate.", "A shell's centre is the mean energy of the middle 80% of its filled states, over all its element's atoms, and its marks are the means around their 10% and 90% points. Its count includes its share of the bonds, so a formally empty shell has one too.", "What a shell has below the lowest energy that is counted, as in the 2s bands of N, O and F, is left out, so its count can be short.", "Energies are from the valence-band top, and states are counted down to −12 eV, or −17 for Pb 6s and Sb 5s. A shell may have gaps between its marks, so its centre is a mean and needn't be a level. Weight in a distant band can pull a mark far out, and the centre too.", "The shares of the highest filled and the lowest empty state are means over any states that are degenerate with them. Those within 0.3 eV can differ, since a flatter band nearby can outweigh that state.", "The rest of the states lies in shells that aren't named, such as most elements' outer s, or in no orbital, as between the atoms. Most metals' empty p shells aren't projected on, so their neighbours' counts and shares take in part of that weight.", "The d shell of Y is wide enough to take in part of the neighbours' states, so its weight in the filled states can be too high.", "These states are calculated without spin–orbit coupling, which would split Pb 6p and Sb 5p.", "The remaining notes are on the crystal's structure and ground state.", "The gap in r²SCAN is typically 20 to 30% too narrow, by our tests.", "With spin–orbit coupling a gap in r²SCAN is usually too narrow, so it needn't be nearer the real one than the gap without."], "structure": {"cell": {"a": 10.228, "b": 5.858, "c": 10.189, "beta": 108.61}, "sites": [["Pb", "8f", 0.1325, 0.2134, 0.6274], ["Y", "4e", 0, 0.2531, 0.25], ["Sb", "4c", 0.25, 0.25, 0], ["O", "8f", 0.1006, 0.204, 0.085], ["O", "8f", 0.149, 0.0363, 0.85], ["O", "8f", 0.157, 0.4853, 0.3844]], "relaxed_in": "r²SCAN", "starting_structure": "a measured one from the Crystallography Open Database"}, "values": {"filled_shells": {"Pb 6s": {"electrons_per_atom": 1.8, "centre_eV": -5.5, "lower_mark_eV": -7.3, "upper_mark_eV": -0.4}, "Pb 6p": {"electrons_per_atom": 0.9, "centre_eV": -2.75, "lower_mark_eV": -4.4, "upper_mark_eV": -1.1}, "Y 4d": {"electrons_per_atom": 1.2, "centre_eV": -3.37, "lower_mark_eV": -7.0, "upper_mark_eV": -1.3}, "Sb 5s": {"electrons_per_atom": 0.7, "centre_eV": -7.86, "lower_mark_eV": -8.1, "upper_mark_eV": -7.0}, "Sb 5p": {"electrons_per_atom": 1.1, "centre_eV": -4.57, "lower_mark_eV": -5.2, "upper_mark_eV": -3.9}, "O 2p": {"electrons_per_atom": 5.0, "centre_eV": -2.25, "lower_mark_eV": -5.3, "upper_mark_eV": -0.7}}, "shares_within_0.3_eV_of_the_valence_band_top_percent": {"O 2p": 76, "Pb 6s": 19, "Pb 6p": 3, "Y 4d": 1, "the rest": 2}, "shares_within_0.3_eV_of_the_conduction_band_bottom_percent": {"Pb 6p": 59, "O 2p": 12, "Y 4d": 7, "Sb 5s": 2, "Pb 6s": 1, "the rest": 20}, "shares_of_the_highest_filled_state_percent": {"O 2p": 74, "Pb 6s": 22, "Pb 6p": 2, "the rest": 2}, "shares_of_the_lowest_empty_state_percent": {"Pb 6p": 61, "O 2p": 10, "Y 4d": 6, "Sb 5s": 1, "the rest": 21}}, "ground_state": {"method": "r²SCAN", "program": "our DFT code", "energy_above_hull_meV_per_atom": 12, "magnetic_order": "none"}, "run_times": {"this_property": ["Our DFT code, r²SCAN single point with density of states (20 atoms, 75 k-points, 864-point k-mesh for the density of states): 50 s on 16 vCPUs (AMD EPYC)."]}}